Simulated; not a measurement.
{"material": "amorphous SiO₂/largely crystalline HfO₂ with an oxide layer of 50% Ca and 50% La", "family": "dipole layers between amorphous silica and largely crystalline hafnia", "design": {"dopant": "Ca", "codopant": "La", "share": 50}, "added_cations_1e14_per_cm2": {"Ca": 3.63, "La": 3.63}, "method": "Learned potentials made this structure. NEP89 quenched the two films, and PET-MAD relaxed them, and then, with every mass set to 25 u, melted the middle of the stack at 5000 K, held it at 3200 K for 4.5 ps, cooled it to 1400 K in 9 ps and then to 100 K, and relaxed it. r²SCAN at 500 eV (PAW, Γ point, dipole correction) then relaxed it for up to 12 steps, towards 0.12 eV/Å. Atoms tagged 0 stayed where the potentials put them, and those tagged 2 moved as one body. The undoped stacks' and crystalline oxides' values were calculated beforehand in the DFT code, with the same PAW files. A threshold shift is the vacuum step of a blank, which is the same stack with a layer of HfO₂, less this stack's.", "check_against_measurements": "This method missed its check: for six elements, differences between mean shifts were 0.32 V off, where 0.25 was allowed and predicting no change gives 0.44. That supports a large change's direction, and not its size. The other quantities are unchecked. No measured shift was compared for Ca.", "limits": "There is no silicon channel, gate metal or fixed charge, and the layer was put at the interface by hand. The potentials have no explicit long-range electrostatics. PET-MAD's energies favour large dipoles more than r²SCAN's do, so it probably exaggerates differences between layers. The slab's free faces can set its gap. The melt's height is fixed by an assumed volume for each oxide, which the added thickness mostly repeats.", "note": "This is one small glass. Its step scatters from glass to glass by 0.6 to 1.2 V, depending on the layer, so only the mean of many is a prediction. A state's shares are as the DFT code divides it among the atoms, and another division would give other shares.", "zero_of_the_shifts": "The blank only adds HfO₂ to HfO₂, which should shift nothing, yet its vacuum step lies 0.26 ± 0.05 V from that of the stack with no layer, for an unknown cause. So the zero of these shifts is unsure by about that much, and those from the blank were mostly more negative than the measured ones.", "threshold_shift_of_all_cells_V": {"mean": -0.722, "standard_error": 0.076, "cells": 127, "mean_from_the_stack_with_no_layer": -0.454}, "r2SCAN": {"vacuum_step_hafnia_less_silica_eV": -0.906, "slab_gap_eV": 4.035, "highest_filled_state_shares": {"Si": 0.0, "O": 0.93, "Hf": 0.03, "La": 0.02, "Ca": 0.02}, "lowest_empty_state_shares": {"Si": 0.01, "O": 0.49, "Hf": 0.24, "La": 0.19, "Ca": 0.07}, "threshold_shift_V": -0.342, "largest_force_left_eV_per_angstrom": 1.247, "dopants": {"Ca": {"effective_coordination_number": 5.09, "oxygen_bond_angstrom": 2.348, "share_of_its_oxygens_on_Si": 0.63, "share_of_its_oxygens_on_Hf": 0.37}, "La": {"effective_coordination_number": 5.27, "oxygen_bond_angstrom": 2.413, "share_of_its_oxygens_on_Si": 0.4, "share_of_its_oxygens_on_Hf": 0.6}}, "Si_O_Si_bridges": 43, "oxygens_on_one_Si": 10, "O_O_bonds": 0}, "structure_from_the_learned_potentials": {"cell_angstrom": [10.5, 10.5, 29.0], "elements": "Si O O O O O O Si O Si O O Si O Si Si O O O O O O O Si O Si Si Si O Si O O Si O Si O O O Si Si O O O O O O Si Si O O O O O O Si Si O O O O O Si Si O O O O Si O Si O Si Hf O O Hf O O Hf Hf Hf O O Hf O O Hf O O O O O O Hf Hf O O Hf O O O O O O O O Hf O O Hf O O Hf Hf O O Hf O O O O O O Hf O Hf O O O Hf O O O Hf Hf Hf Hf O O O O O Hf Hf La Ca O O O Ca La O Ca La O O O Ca O La O O", "tags": "111010101010111010011001010101100011111010010110000111001101001101000001211112221112221121212212111211121112221221221211222121111212212121212222111111111111111111", "positions_angstrom": [[9.197, 6.438, 12.858], [1.64, 9.217, 12.346], [4.97, 5.587, 12.722], [4.388, 4.452, 6.09], [4.615, 3.396, 11.419], [7.135, 4.186, 6.023], [0.679, 3.186, 11.762], [8.097, 5.47, 6.399], [7.403, 2.155, 12.21], [2.338, 1.19, 5.835], [6.655, 1.693, 9.724], [5.652, 2.505, 7.468], [5.364, 7.087, 9.608], [6.913, 6.543, 9.886], [1.069, 4.673, 12.369], [0.326, 8.301, 8.46], [5.386, 9.216, 12.846], [5.387, 7.601, 8.068], [7.51, 8.94, 7.001], [7.237, 9.502, 10.733], [2.484, 5.07, 11.685], [2.685, 3.723, 7.803], [7.8, 0.941, 7.592], [0.3, 2.152, 10.563], [9.202, 10.196, 5.446], [7.752, 2.428, 10.644], [0.176, 9.542, 5.777], [4.098, 5.01, 11.489], [9.549, 5.746, 5.698], [3.931, 1.839, 11.264], [8.437, 7.518, 11.849], [5.148, 8.707, 5.806], [6.307, 1.23, 8.24], [0.181, 9.492, 7.392], [0.955, 9.659, 10.993], [6.832, 7.889, 16.029], [9.331, 8.154, 9.261], [4.373, 5.9, 10.135], [7.343, 5.154, 9.14], [5.132, 10.328, 6.062], [10.345, 5.667, 11.978], [1.743, 5.409, 5.862], [5.978, 4.854, 8.304], [9.23, 1.9, 10.373], [0.517, 6.892, 7.67], [3.292, 1.955, 9.738], [8.134, 1.524, 13.694], [0.481, 6.482, 6.096], [0.49, 7.967, 5.31], [2.345, 2.781, 5.377], [3.814, 0.568, 5.517], [4.958, 8.4, 10.454], [1.325, 8.776, 9.652], [1.086, 0.755, 10.752], [2.765, 4.144, 6.232], [6.256, 7.944, 6.738], [7.667, 4.036, 10.287], [4.947, 0.544, 11.08], [8.501, 5.274, 7.974], [3.104, 1.573, 12.604], [6.557, 0.323, 5.4], [7.849, 10.387, 6.33], [5.656, 9.604, 11.298], [9.816, 9.576, 11.274], [1.267, 0.123, 5.205], [0.838, 2.757, 9.184], [5.297, 0.058, 7.688], [2.272, 2.344, 8.548], [1.971, 1.234, 7.418], [5.749, 4.013, 6.914], [7.004, 6.656, 6.119], [8.63, 8.629, 10.661], [10.055, 2.195, 23.36], [10.143, 7.737, 19.564], [7.133, 3.948, 19.852], [0.754, 5.883, 19.538], [7.238, 0.545, 20.201], [3.657, 3.944, 23.786], [2.214, 7.442, 22.264], [4.805, 5.692, 23.352], [3.265, 4.006, 18.444], [4.55, 2.463, 17.958], [7.0, 6.061, 17.927], [10.053, 5.694, 23.368], [6.055, 5.693, 21.768], [6.097, 0.442, 23.734], [0.863, 2.009, 19.621], [4.919, 7.51, 19.311], [8.905, 7.445, 23.795], [4.342, 7.454, 15.254], [8.908, 0.451, 23.794], [9.603, 5.528, 18.381], [8.906, 3.943, 23.79], [4.803, 9.19, 23.358], [5.944, 9.24, 19.593], [0.804, 9.188, 21.783], [7.489, 2.557, 14.764], [8.597, 0.651, 18.597], [9.863, 7.304, 14.035], [0.848, 3.946, 23.733], [7.328, 7.38, 20.143], [4.566, 5.433, 17.793], [2.083, 2.177, 18.046], [3.332, 9.191, 21.97], [10.223, 0.159, 19.62], [7.727, 10.476, 14.014], [5.176, 7.388, 17.029], [8.584, 2.196, 21.971], [0.848, 0.444, 23.733], [7.47, 7.444, 22.261], [9.909, 7.935, 16.868], [3.656, 7.442, 23.785], [10.055, 9.194, 23.37], [5.814, 5.712, 19.62], [8.583, 9.196, 21.984], [3.329, 5.693, 21.969], [0.518, 9.623, 16.485], [0.811, 2.193, 21.777], [1.718, 3.958, 20.042], [4.76, 0.437, 19.562], [0.803, 5.697, 21.781], [3.335, 2.191, 21.976], [6.097, 3.949, 23.733], [5.802, 2.224, 19.622], [3.657, 0.44, 23.789], [3.629, 0.596, 17.735], [7.59, 9.291, 18.342], [1.811, 5.453, 17.889], [9.63, 2.512, 18.726], [7.471, 0.446, 22.266], [2.072, 7.389, 20.132], [8.582, 5.696, 21.98], [6.096, 7.439, 23.729], [8.547, 7.416, 18.313], [7.468, 3.946, 22.261], [1.132, 9.166, 19.744], [4.803, 2.193, 23.365], [5.009, 9.36, 17.618], [6.057, 2.199, 21.782], [2.121, 0.451, 20.214], [0.847, 7.445, 23.742], [6.058, 9.189, 21.776], [2.219, 3.942, 22.26], [2.22, 0.442, 22.262], [3.183, 9.584, 14.145], [6.812, 10.312, 16.088], [1.91, 9.763, 17.908], [1.196, 4.514, 13.969], [1.688, 8.248, 15.491], [9.896, 9.672, 13.563], [8.112, 3.899, 17.61], [7.97, 5.553, 13.434], [6.443, 3.909, 13.245], [0.84, 6.316, 15.699], [7.062, 1.861, 17.979], [9.279, 0.183, 16.778], [3.992, 0.493, 15.842], [1.267, 2.137, 13.873], [9.704, 1.509, 13.398], [6.261, 7.346, 13.831], [4.539, 4.015, 20.002], [1.082, 0.17, 14.927]]}, "structure_after_r2SCAN": {"cell_angstrom": [10.5, 10.5, 29.0], "elements": "Si O O O O O O Si O Si O O Si O Si Si O O O O O O O Si O Si Si Si O Si O O Si O Si O O O Si Si O O O O O O Si Si O O O O O O Si Si O O O O O Si Si O O O O Si O Si O Si Hf O O Hf O O Hf Hf Hf O O Hf O O Hf O O O O O O Hf Hf O O Hf O O O O O O O O Hf O O Hf O O Hf Hf O O Hf O O O O O O Hf O Hf O O O Hf O O O Hf Hf Hf Hf O O O O O Hf Hf La Ca O O O Ca La O Ca La O O O Ca O La O O", "tags": "111010101010111010011001010101100011111010010110000111001101001101000001211112221112221121212212111211121112221221221211222121111212212121212222111111111111111111", "positions_angstrom": [[9.264, 6.384, 12.821], [1.862, 9.286, 12.222], [4.912, 5.298, 12.731], [4.388, 4.452, 6.09], [4.73, 3.302, 11.21], [7.135, 4.186, 6.023], [0.598, 3.194, 11.711], [8.097, 5.47, 6.399], [7.612, 2.107, 12.182], [2.338, 1.19, 5.835], [6.651, 1.665, 9.734], [5.652, 2.505, 7.468], [5.43, 7.056, 9.598], [6.968, 6.513, 9.878], [1.087, 4.693, 12.188], [0.326, 8.301, 8.46], [5.635, 9.244, 12.854], [5.387, 7.601, 8.068], [7.51, 8.94, 7.001], [7.358, 9.537, 10.69], [2.516, 4.93, 11.452], [2.685, 3.723, 7.803], [7.8, 0.941, 7.592], [0.298, 2.126, 10.52], [9.202, 10.196, 5.446], [7.808, 2.388, 10.594], [0.176, 9.542, 5.777], [4.139, 4.858, 11.381], [9.549, 5.746, 5.698], [4.014, 1.791, 11.13], [8.457, 7.518, 11.887], [5.148, 8.707, 5.806], [6.307, 1.23, 8.24], [0.181, 9.492, 7.392], [1.044, 9.665, 10.935], [6.77, 7.523, 15.646], [9.363, 8.155, 9.282], [4.452, 5.874, 10.136], [7.362, 5.12, 9.132], [5.132, 10.328, 6.062], [10.365, 5.689, 11.796], [1.743, 5.409, 5.862], [5.978, 4.854, 8.304], [9.251, 1.83, 10.226], [0.517, 6.892, 7.67], [3.354, 1.854, 9.634], [8.51, 1.446, 13.575], [0.481, 6.482, 6.096], [0.49, 7.967, 5.31], [2.345, 2.781, 5.377], [3.814, 0.568, 5.517], [5.104, 8.328, 10.535], [1.383, 8.752, 9.603], [1.116, 0.747, 10.616], [2.765, 4.144, 6.232], [6.256, 7.944, 6.738], [7.706, 3.989, 10.245], [4.983, 0.459, 11.057], [8.501, 5.274, 7.974], [3.173, 1.625, 12.479], [6.557, 0.323, 5.4], [7.849, 10.387, 6.33], [5.815, 9.588, 11.288], [9.954, 9.483, 11.341], [1.267, 0.123, 5.205], [0.875, 2.813, 9.192], [5.297, 0.058, 7.688], [2.272, 2.344, 8.548], [1.971, 1.234, 7.418], [5.749, 4.013, 6.914], [7.004, 6.656, 6.119], [8.726, 8.63, 10.711], [10.822, 2.06, 22.989], [10.884, 7.471, 19.494], [7.901, 3.784, 19.568], [1.574, 5.723, 19.189], [8.038, 0.372, 19.815], [4.424, 3.809, 23.416], [2.981, 7.308, 21.894], [5.572, 5.557, 22.982], [4.045, 3.887, 18.1], [5.268, 2.332, 17.646], [7.987, 5.791, 17.696], [10.82, 5.56, 22.998], [6.822, 5.558, 21.397], [6.864, 0.307, 23.363], [1.573, 1.878, 19.225], [5.636, 7.314, 18.989], [9.672, 7.311, 23.424], [4.081, 7.234, 15.208], [9.675, 0.316, 23.424], [10.54, 5.398, 17.921], [9.673, 3.808, 23.419], [5.57, 9.055, 22.988], [6.658, 9.07, 19.236], [1.571, 9.053, 21.412], [8.056, 2.572, 14.668], [9.189, 0.486, 18.115], [10.08, 7.119, 13.994], [1.615, 3.811, 23.362], [8.041, 7.274, 19.809], [5.423, 5.248, 17.4], [2.785, 2.05, 17.711], [4.099, 9.056, 21.6], [11.112, -0.135, 18.527], [8.007, 10.426, 13.787], [5.232, 7.266, 16.806], [9.351, 2.061, 21.6], [1.615, 0.31, 23.362], [8.237, 7.31, 21.89], [10.711, 7.978, 16.838], [4.423, 7.308, 23.415], [10.822, 9.059, 22.999], [6.654, 5.551, 19.233], [9.35, 9.062, 21.613], [4.096, 5.558, 21.599], [1.103, 9.895, 16.438], [1.578, 2.059, 21.407], [2.47, 3.811, 19.65], [5.518, 0.334, 19.275], [1.57, 5.562, 21.41], [4.102, 2.057, 21.606], [6.864, 3.814, 23.362], [6.559, 2.133, 19.276], [4.424, 0.306, 23.418], [4.323, 0.459, 17.496], [8.258, 9.071, 17.942], [2.728, 5.455, 17.548], [10.322, 2.297, 18.387], [8.238, 0.311, 21.896], [2.893, 7.245, 19.74], [9.349, 5.561, 21.609], [6.863, 7.304, 23.358], [9.382, 7.224, 18.154], [8.235, 3.811, 21.89], [1.893, 8.949, 19.349], [5.57, 2.058, 22.995], [5.597, 9.24, 17.399], [6.824, 2.064, 21.412], [2.761, 0.291, 19.83], [1.614, 7.31, 23.372], [6.824, 9.054, 21.405], [2.986, 3.808, 21.89], [2.987, 0.307, 21.891], [3.446, 10.0, 13.871], [7.172, 10.024, 15.758], [2.821, 9.398, 17.561], [1.323, 4.642, 13.793], [1.681, 8.758, 14.873], [10.219, 9.479, 13.695], [8.932, 3.756, 17.122], [8.01, 5.481, 13.309], [6.615, 3.735, 13.35], [1.632, 6.556, 15.396], [7.754, 1.78, 17.612], [9.7, 0.094, 16.22], [4.725, 0.427, 15.599], [1.422, 2.306, 13.796], [10.068, 1.316, 13.24], [6.126, 7.112, 13.554], [5.3, 3.92, 19.641], [1.876, 0.749, 15.199]]}, "run_times": ["melt and quench of 2 cells with the learned potential PET-MAD, 64 runs (162 atoms): 2,109 to 5,651 s each on 4 vCPUs (AMD EPYC, Intel Xeon).", "r²SCAN relaxation, 128 runs (162 atoms): 99 to 1,797 s each on 16 vCPUs (AMD EPYC, Intel Xeon).", "HSE06 single point, 4 runs (162 atoms): 420 to 709 s each on 16 vCPUs (AMD EPYC)."]}